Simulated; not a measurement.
{"formula": "BaZrS3", "space_group": "Pnma", "property": "relaxed structure and ground state", "method": {"name": "r²SCAN", "program": "VASP 6.6.1", "in_general": "The crystal is relaxed with density functional theory in VASP, a plane-wave PAW code, using r²SCAN, a meta-GGA functional, with spin. DFT starts from a learned potential's guess (PET-MAD or PET-OMat) where that lies near the starting structure, and from the starting structure too where the guess goes far. A few collinear magnetic orders are tried wherever a moment survives, and the relaxation keeps the starting symmetry unless such an order lowers it. All this is at 0 K, for perfectly ordered crystals, without zero-point energy, spin–orbit coupling, a Hubbard U or long-range dispersion forces. VASP gives the energies, forces and stresses, and our own optimiser moves the atoms and the cell, with the stress corrected for the finite cutoff."}, "structure": {"cell": {"a": 7.136, "b": 10.028, "c": 7.031}, "sites": [["Ba", "4c", 0.0479, 0.25, 0.4896], ["Zr", "4a", 0, 0, 0], ["S", "4c", 0.4941, 0.25, 0.5632], ["S", "8d", 0.2109, 0.533, 0.7109]], "relaxed_in": "r²SCAN", "starting_structure": "a calculated one from the Materials Project", "before_relaxation": {"space_group": "Pnma", "cell": {"a": 7.134, "b": 10.042, "c": 7.064}, "sites": [["Ba", "4c", 0.043, 0.25, 0.4912], ["Zr", "4a", 0, 0, 0], ["S", "4c", 0.4942, 0.25, 0.5609], ["S", "8d", 0.2133, 0.5318, 0.7134]]}}, "values": {"volume_Å3_per_atom": 25.16, "density_g_per_cm3": 4.29, "formation_energy_eV_per_atom": -2.144, "cohesive_energy_eV_per_atom": 5.44, "band_gap_eV": 1.37, "least_direct_gap_eV": 1.37, "magnetic_order": "none"}, "notes_on_the_results": {"notes": ["Relaxed BaZrS₃: space group Pnma, 20 atoms in the primitive cell, 25.16 Å³ per atom, 4.29 g/cm³", "Neighbours: Ba has 10 S (8 at 3.17 to 3.44 and 2 at 3.91 to 3.99 Å) [2 more S at 4.27 Å]. Zr has 6 S (4 at 2.55 and 2 at 2.56 Å) [ZrS₆ octahedron]. S1 has 2 Zr at 2.55 Å (160° apart) and 4 Ba (2 at 3.17 to 3.23 and 2 at 3.91 to 3.99 Å). S2 has 2 Zr at 2.55 and 2.56 Å (157° apart) and 3 Ba (1 at 3.18, 1 at 3.40 and 1 at 3.44 Å).", "Formation energy: −2.144 eV per atom, from bcc Ba (space group Im-3m), ω-Zr (space group P6/mmm, lower in r²SCAN than its usual form) and orthorhombic S₈ (space group Fddd).", "Magnetism: no moments survive from a start with parallel spins.", "Band gap (r²SCAN): 1.37 eV, direct, at Γ."]}, "run_times": {"this_calculation": ["VASP, r²SCAN single point, 2 runs (20 atoms): 7.1 min (36 k-points) and 9.9 min (18 k-points, spin-polarised, light settings) on 4 vCPUs (AMD EPYC).", "The learned potential PET-OMat, finite-difference Hessian to precondition DFT's relaxation (20 atoms): 8 s on 4 vCPUs (Intel Xeon).", "VASP, r²SCAN relaxation (20 atoms, 18 k-points, 3 steps): 3.2 min on 16 vCPUs (AMD EPYC).", "VASP, r²SCAN single point with band energies (20 atoms, 24 k-points, bands at 60 k-points): 9.8 min on 16 vCPUs (AMD EPYC).", "Together these used 4.6 vCPU-hours."]}}